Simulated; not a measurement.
{"formula": "Ca3NiSi2", "space_group": "Pnma", "property": "orbital make-up of the electronic states", "method": {"name": "r²SCAN, with Löwdin's projections of the states", "program": "our DFT code", "known_error": "In our tests on 61 crystals, our DFT code and VASP agreed within 0.05 eV on a centre and 1 point on a share nine times in ten, but another choice of orbitals often changes a share by 10 to 60% of itself, and typically moves a centre by 0.1 eV, or by 0.3 for an early metal's d and 0.7 for a metal's p."}, "notes": ["Our DFT code projects the states on free atoms' orbitals, made orthogonal by Löwdin's method, and our own script averages over energy, so counts and shares are approximate.", "A shell's centre is the mean energy of the middle 80% of its filled states, over all its element's atoms, and its marks are the means around their 10% and 90% points. Its count includes its share of the bonds, so a formally empty shell has one too.", "Energies are from the Fermi level, and states are counted down to −12 eV, or −17 for Si 3p. A shell may have gaps between its marks, so its centre is a mean and needn't be a level. Weight in a distant band can pull a mark far out, and the centre too.", "Densities of states are of both spins, and are converged to about 5%, except beside narrow peaks and in dips. Those at the Fermi level are averaged over about 0.1 eV, so beside a steep edge they take in its tail.", "The rest of the states lies in shells that aren't named, such as most elements' outer s, or in no orbital, as between the atoms. Most metals' empty p shells aren't projected on, so their neighbours' counts and shares take in part of that weight.", "The empty d shell of Ca is projected on for the shares, and not for the counts.", "The d shell of Ca is wide enough to take in part of the neighbours' states, so its weight at the Fermi level can be too high."], "values": {"filled_shells": {"Ni 3d": {"electrons_per_atom": 9.0, "centre_eV": -1.97, "lower_mark_eV": -2.9, "upper_mark_eV": -0.8}, "Si 3p": {"electrons_per_atom": 3.9, "centre_eV": -1.88, "lower_mark_eV": -3.5, "upper_mark_eV": -0.4}}, "states_at_the_fermi_level_per_eV_per_atom": 0.63, "mean_states_per_eV_per_atom_in_ranges_from_the_fermi_level": {"−1.5 to 0 eV": 0.72, "−0.3 to 0 eV": 0.59, "0 to 0.3 eV": 0.57, "0 to 1.5 eV": 0.5}, "shares_at_the_fermi_level_percent": {"Si 3p": 43, "Ca 3d": 26, "Ni 3d": 23, "the rest": 8}, "states_at_the_fermi_level_per_eV_per_atom_of_its_element": {"Ca 3d": 0.33, "Ni 3d": 0.86, "Si 3p": 0.82}}, "structure": {"cell": {"a": 11.464, "b": 4.167, "c": 11.928}, "sites": [["Ca", "4c", 0.0677, 0.25, 0.1176], ["Ca", "4c", 0.1962, 0.25, 0.7982], ["Ca", "4c", 0.3873, 0.25, 0.0529], ["Ni", "4c", 0.127, 0.25, 0.3581], ["Si", "4c", 0.2881, 0.25, 0.4755], ["Si", "4c", 0.4508, 0.25, 0.8119]], "relaxed_in": "r²SCAN", "starting_structure": "a calculated one from the Alexandria database"}, "ground_state": {"method": "r²SCAN", "program": "our DFT code", "energy_above_hull_meV_per_atom": 92, "magnetic_order": "none"}, "notes_on_the_results": {"notes": ["Within 1.5 eV of the Fermi level the density of states, per eV and atom and averaged over about 0.1 eV, is highest (0.87) at −0.90 eV. Within 1.5 eV of the Fermi level it is lowest (0.31) at +1.25 eV."]}, "run_times": {"this_property": ["Our DFT code, r²SCAN single point with density of states, 2 runs (24 atoms, 81 k-points, 576-point k-mesh for the density of states): 1.9 to 3.6 min each on 16 vCPUs (Intel Xeon).", "Of these, the runs added for the analysis of the shells (methods run: r²SCAN) used 30 vCPU-minutes.", "Of these, the runs added for the analysis of the Fermi level (methods run: r²SCAN) used 58 vCPU-minutes.", "A calculation may also rest on runs that weren't added for it."]}}